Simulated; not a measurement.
{"film": "amorphous silicon oxycarbide with 9% C and no H", "guest": "Au", "charge": "+1", "method": "Plane-wave PAW DFT in our DFT code, at Γ, in fixed periodic cells with one added atom of the guest. Many starts were proposed by a learned potential, and r²SCAN found every structure here, with a cutoff of 330 eV, coarse grids and a held total spin. Energies are single points at those structures, with a free spin and the program's search for lower electronic states, in r²SCAN, r²SCAN+rVV10 and PBEsol at 570 eV, and in HSE06 and DD-PBE0 at 510 eV. (The cutoffs are smooth, and the program's warnings quote their upper ends, 10% higher.) Another method may prefer another site, spin or path than r²SCAN's. DD-PBE0 is PBE0 with 1/ε∞ of exact exchange, here 0.39. A full shell with a wide gap was tested for a magnetic state only in r²SCAN. There is no spin–orbit coupling, and no thermal or zero-point term. A cell's highest filled and lowest empty Kohn–Sham levels are given where they lie at the guest, shifted for its images, which can put them outside the gap.", "cells": "The film is modelled by 5 periodic cells, with no surface, which were chosen from 12 for a low energy and a wide gap. Each was built from chosen groups, with no dangling bond, by Wooten, Winer and Weaire's bond switching on our own rough springs, at a chosen 2.3 g/cm³, so its chemistry is assumed, and a deposited film has more defects. The learned potential PET-MAD-S 1.6 then relaxed each, with or without a brief anneal, and kept whichever of 50 or more local disturbances lowered it, and r²SCAN+rVV10 relaxed it to zero stress. This record uses 3 of them.", "check_against_measurements": "This film and charge haven't been checked. In the method's main check, which it missed, singly charged ions' barriers in SiO₂ and As₂Se₃ were about a quarter too low. Six looser comparisons were from 56% too low to 31% too high, and four disputed or doubtful measurements were missed by factors of 2 to 9.", "known_errors": "Cells' barriers scatter by a median 21% of their mean. A missed chain leaves a barrier too high, and a missed site too low. Searched twice as hard from another seed, 11 barriers under 2.8 eV moved by a mean of 7% (37% at worst). Higher ones are usually too high: 11 moved by a mean of 12% (39% at worst), mostly downwards. The RPA, at r²SCAN's structures, differed from 113 full shells' barriers by a mean of 4%, and VASP's r²SCAN from 14 barriers by 1%. In cells four times as large, 9 barriers at charge +1 moved by a mean of 1.4%, and 3 other saddles weren't found again. Real films have rarer and deeper traps, and other defects, than a few small cells do.", "film_alone": {"atoms_in_a_cell": {"Si": 42, "C": 10, "O": 64}, "density_g_per_cm3": 2.38, "r²SCAN_permittivity_at_Γ_as_a_median_of_three_cells": {"static": 4.67, "optical": 2.57}, "gap_at_Γ_eV": {"r²SCAN": 5.34, "r²SCAN+rVV10": 5.29, "PBEsol": 4.69, "HSE06": 6.15, "DD-PBE0": 8.11}}, "definitions": "A cell's barrier is the highest top on the lowest chain of hops found that takes the guest from its lowest site to a site at least 10 Å away, and counts from the lowest site. The search, in r²SCAN, pulled the guest from the low sites in many directions, ran elastic bands between some of them, converged the saddles that mattered, and relaxed to both sides of each. The other methods were run only at the first site and r²SCAN's one or two highest tops, so they can miss their own highest. It's that atom's own barrier, with no field and no other defect. The charge is the whole cell's, and the barrier has no correction for its images. The film's strain energy is that of its atoms as they stand, with the guest taken away, over the untouched film. Its lasting change compares the last site with the first, each emptied and relaxed. Two of the film's atoms count as bonded up to 0.33 Å over their covalent radii's sum, unless both are Si, Ge, B or P and they share two or more N, O or C neighbours. A bond is listed as broken or made only if their distance also changes by over 0.5 Å, and a metal's contacts with metals, Si or Ge aren't listed.", "this_charge's_mean_energy_over_the_stablest_at_mid-gap_eV": {"r²SCAN": 1.14, "HSE06": 0.6}, "mean_barrier_eV": {"r²SCAN": 1.09, "r²SCAN+rVV10": 1.11, "PBEsol": 1.19, "HSE06": 0.91, "DD-PBE0": 0.87}, "methods_spread_percent_of_r²SCAN's": 29, "methods_agree_on_the_cells'_order": true, "rates": {"about": "log₁₀ of the rate a second of such a move, from each method's mean barrier, with an assumed prefactor of 10¹³ a second, no field, and the film and the charge unchanged. An error of 0.2 eV is 1.5 powers of ten at 400 °C.", "100 °C": {"r²SCAN": -1.7, "r²SCAN+rVV10": -2.0, "PBEsol": -3.1, "HSE06": 0.7, "DD-PBE0": 1.2, "r²SCAN's_slowest_and_fastest_cells": [-4.5, 0.6]}, "400 °C": {"r²SCAN": 4.8, "r²SCAN+rVV10": 4.7, "PBEsol": 4.1, "HSE06": 6.2, "DD-PBE0": 6.5, "r²SCAN's_slowest_and_fastest_cells": [3.3, 6.1]}}, "by_cell": {"cell 1": {"search": "165 pulls and 8 bands met 42 sites and 14 converged saddles, in 4,560 force calls, of which the last 3,625 gained little or nothing.", "barrier_eV": {"r²SCAN": 1.07, "r²SCAN+rVV10": 1.11, "PBEsol": 1.1, "HSE06": 0.89, "DD-PBE0": 0.89}, "r²SCAN": {"lowest_site": {"film's_bonds_changed": "none", "neighbours_Å": "O 2.14, O 2.17", "guest's_Bader_charge_e": 0.62, "cell's_moment_μB": 0, "highest_filled_level": {"over_the_film's_valence_edge_eV": -0.52, "share_on_the_guest": 0.73}, "lowest_empty_level": {"over_the_film's_valence_edge_eV": 3.31, "share_on_the_guest": 0.55}, "film's_strain_energy_eV": 0.46, "atoms_within_3.6_Å_of_the_guest_xyz": "O -1.91 -0.72 -0.65; O 2.11 -0.12 0.51; O 1.35 -2.29 -0.59; O 1.00 2.28 -1.65; Si 2.69 -1.65 0.03; Si -1.92 -2.32 -1.01; Si -3.21 0.29 -0.45; O -1.31 0.56 -3.06; O -2.72 1.67 -1.13; O -0.83 -2.49 -2.17; O 2.20 0.14 -2.60; O -1.46 -3.07 0.30; O -3.22 0.36 1.16; Si 3.22 0.94 1.14; Si 0.67 -2.95 -1.92"}, "highest_top": {"distance_from_the_lowest_site_Å": 8.6, "film's_bonds_changed_since_then": "none", "neighbours_Å": "O 2.33, O 2.49", "guest's_Bader_charge_e": 0.68, "cell's_moment_μB": 0, "lowest_empty_level": {"over_the_film's_valence_edge_eV": 1.31, "share_on_the_guest": 0.68}, "film's_strain_energy_eV": 0.29, "atoms_within_3.6_Å_of_the_guest_xyz": "O -1.48 1.14 -1.39; O -1.29 1.11 1.82; O 0.80 2.53 1.06; Si -0.05 2.08 2.37; Si -1.72 0.16 -2.67; O 2.13 -1.54 -1.96; O -0.42 -0.58 -3.31; O 0.55 -3.37 -0.60; O 0.85 1.04 3.23; Si -2.16 2.67 -1.02"}, "hops": [{"top_eV": 0.83, "neighbours_at_the_top_Å": "O 2.19, O 2.43", "next_site_eV": 0.25, "neighbours_there_Å": "O 2.00, O 2.04", "guest_moves_Å": 5.2, "film's_largest_move_Å": 0.3, "lesser_sites_passed": 3}, {"top_eV": 1.0, "neighbours_at_the_top_Å": "O 2.09", "next_site_eV": 0.58, "neighbours_there_Å": "O 2.28, O 2.35, O 2.58", "guest_moves_Å": 3.2, "film's_largest_move_Å": 0.2}, {"top_eV": 0.81, "neighbours_at_the_top_Å": "O 2.23", "next_site_eV": 0.68, "neighbours_there_Å": "O 2.37, O 2.37", "guest_moves_Å": 2.2, "film's_largest_move_Å": 0.3, "lesser_sites_passed": 1}, {"top_eV": 1.07, "neighbours_at_the_top_Å": "O 2.33, O 2.49", "next_site_eV": 0.81, "neighbours_there_Å": "O 2.29, O 2.37", "guest_moves_Å": 3.3, "film's_largest_move_Å": 0.3}], "film's_bonds_changed_at_the_end": "none", "lasting_change_in_the_film_eV": 0.0}}, "cell 2": {"search": "171 pulls and 17 bands met 43 sites and 18 converged saddles, in 4,465 force calls, of which the last 3,677 gained little or nothing.", "barrier_eV": {"r²SCAN": 0.92, "r²SCAN+rVV10": 0.96, "PBEsol": 1.13, "HSE06": 0.7, "DD-PBE0": 0.67}, "r²SCAN": {"lowest_site": {"film's_bonds_changed": "none", "neighbours_Å": "O 2.03, O 2.06", "guest's_Bader_charge_e": 0.52, "cell's_moment_μB": 0, "lowest_empty_level": {"over_the_film's_valence_edge_eV": 3.7, "share_on_the_guest": 0.46}, "film's_strain_energy_eV": 0.76, "atoms_within_3.6_Å_of_the_guest_xyz": "O 1.01 1.53 0.88; O -1.14 -1.69 -0.29; O -2.75 0.37 -0.20; Si -0.33 -2.87 0.64; Si -2.71 -1.24 0.17; Si 2.54 0.93 1.32; Si 0.15 2.04 2.25; O 3.05 0.41 -0.11; O 2.18 -0.22 2.39; C 0.02 -2.27 2.43; O 1.00 -3.21 -0.23; Si -1.34 -0.94 3.03; C -0.89 0.88 3.30"}, "highest_top": {"distance_from_the_lowest_site_Å": 10.0, "film's_bonds_changed_since_then": "none", "neighbours_Å": "O 2.24", "guest's_Bader_charge_e": 0.65, "cell's_moment_μB": 0, "lowest_empty_level": {"over_the_film's_valence_edge_eV": 1.13, "share_on_the_guest": 0.69}, "film's_strain_energy_eV": 0.37, "atoms_within_3.6_Å_of_the_guest_xyz": "O -0.02 0.49 2.18; O -2.73 0.17 -0.10; O -1.13 -2.00 1.68; O -0.22 -2.79 -0.54; Si -1.12 -0.73 2.72; Si -1.55 -2.94 0.41; Si -3.16 -0.98 -1.20; Si 1.06 1.56 2.98; O -2.32 -0.84 -2.59"}, "hops": [{"top_eV": 0.33, "neighbours_at_the_top_Å": "O 2.05, O 2.32, O 2.34", "next_site_eV": 0.11, "neighbours_there_Å": "O 2.04, O 2.07", "guest_moves_Å": 1.2, "film's_largest_move_Å": 0.2}, {"top_eV": 0.79, "top_is": "a site with next to no barrier beside it", "neighbours_at_the_top_Å": "O 2.31, O 2.35", "next_site_eV": 0.38, "neighbours_there_Å": "O 2.16, O 2.21", "guest_moves_Å": 2.6, "film's_largest_move_Å": 0.7, "lesser_sites_passed": 1}, {"top_eV": 0.68, "neighbours_at_the_top_Å": "O 2.13, O 2.26", "next_site_eV": 0.19, "neighbours_there_Å": "O 2.00, O 2.01", "guest_moves_Å": 1.5, "film's_largest_move_Å": 0.5}, {"top_eV": 0.73, "neighbours_at_the_top_Å": "O 2.18, O 2.28, O 2.56", "next_site_eV": 0.22, "neighbours_there_Å": "O 2.19, O 2.23", "guest_moves_Å": 2.6, "film's_largest_move_Å": 0.3, "lesser_sites_passed": 1}, {"top_eV": 0.92, "neighbours_at_the_top_Å": "O 2.24", "next_site_eV": 0.51, "neighbours_there_Å": "O 2.43, O 2.47, O 2.49", "guest_moves_Å": 5.6, "film's_largest_move_Å": 0.2, "lesser_sites_passed": 1}], "film's_bonds_changed_at_the_end": "none", "lasting_change_in_the_film_eV": 0.0}}, "cell 3": {"search": "7 paths that a learned potential proposed, 391 pulls (11 of them drawing together atoms of the film that had lost a bond) and 18 bands met 76 sites and 30 converged saddles, in 9,076 force calls, of which the last 3,582 gained little or nothing.", "barrier_eV": {"r²SCAN": 1.29, "r²SCAN+rVV10": 1.25, "PBEsol": 1.34, "HSE06": 1.15, "DD-PBE0": 1.05}, "r²SCAN": {"lowest_site": {"film's_bonds_changed": {"broken": {"Si–O": 1}, "made": {"Si–O": 1}}, "neighbours_Å": "O 2.02, O 2.17", "guest's_Bader_charge_e": 0.55, "cell's_moment_μB": 0, "highest_filled_level": {"over_the_film's_valence_edge_eV": 0.06, "share_on_the_guest": 0.78}, "lowest_empty_level": {"over_the_film's_valence_edge_eV": 4.16, "share_on_the_guest": 0.34}, "film's_strain_energy_eV": 1.78, "atoms_within_3.6_Å_of_the_guest_xyz": "O 0.89 0.19 -1.81; O -1.26 -0.01 1.76; O -0.73 2.64 -0.68; O -2.76 1.13 -0.45; O -1.73 -2.53 0.99; Si 2.22 0.90 -2.24; Si -2.29 -1.34 1.99; Si -1.21 1.06 3.08; Si 0.70 3.36 -0.63"}, "highest_top": {"distance_from_the_lowest_site_Å": 12.9, "film's_bonds_changed_since_then": {"broken": {"Si–O": 1}, "made": {"Si–O": 1}}, "neighbours_Å": "O 2.32, O 2.36", "guest's_Bader_charge_e": 0.68, "cell's_moment_μB": 0, "lowest_empty_level": {"over_the_film's_valence_edge_eV": 1.46, "share_on_the_guest": 0.68}, "film's_strain_energy_eV": 0.3, "atoms_within_3.6_Å_of_the_guest_xyz": "O 2.19 0.07 0.75; O -0.91 -1.89 1.07; O -1.44 0.09 2.44; Si -0.77 -1.38 2.62; O -0.02 2.81 1.27; Si 2.01 -0.31 2.37; O 0.82 -1.28 2.83; O 1.80 2.75 -0.62; O -1.50 -2.98 -1.04"}, "hops": [{"top_eV": 1.27, "neighbours_at_the_top_Å": "O 2.52", "next_site_eV": 0.35, "neighbours_there_Å": "O 2.21, O 2.25", "guest_moves_Å": 4.6, "film's_largest_move_Å": 1.6, "lesser_sites_passed": 2}, {"top_eV": 0.93, "neighbours_at_the_top_Å": "O 2.35, O 2.50", "next_site_eV": 0.32, "neighbours_there_Å": "O 2.15, O 2.19", "guest_moves_Å": 3.1, "film's_largest_move_Å": 0.3, "lesser_sites_passed": 2}, {"top_eV": 1.21, "neighbours_at_the_top_Å": "O 2.12, O 2.38, O 2.41", "next_site_eV": 0.43, "neighbours_there_Å": "O 2.12, O 2.19", "guest_moves_Å": 5.6, "film's_largest_move_Å": 0.2, "lesser_sites_passed": 4}, {"top_eV": 0.87, "neighbours_at_the_top_Å": "O 2.19, O 2.19", "next_site_eV": 0.51, "neighbours_there_Å": "O 2.01, O 2.02", "guest_moves_Å": 2.3, "film's_largest_move_Å": 0.2}, {"top_eV": 0.82, "neighbours_at_the_top_Å": "O 2.17, O 2.18", "next_site_eV": 0.63, "neighbours_there_Å": "O 2.11, O 2.11", "guest_moves_Å": 1.7, "film's_largest_move_Å": 0.3}, {"top_eV": 1.29, "neighbours_at_the_top_Å": "O 2.32, O 2.36", "next_site_eV": 1.14, "neighbours_there_Å": "O 2.30, O 2.47, O 2.58", "guest_moves_Å": 5.1, "film's_largest_move_Å": 0.2, "lesser_sites_passed": 1}], "film's_bonds_changed_at_the_end": {"broken": {"Si–O": 1}, "made": {"Si–O": 1}}, "lasting_change_in_the_film_eV": -1.23}}}, "run_times": ["further relaxations at one charge, in r²SCAN at the searches' cutoff, in our DFT code, 3 runs (117 atoms): 66 to 70 s each on one H100.", "a stretch of the search for hops, in r²SCAN at the searches' cutoff, in our DFT code, 4 runs (117 atoms): 407 to 592 s each on one H100.", "single points in r²SCAN, with the search for lower states, in our DFT code, 10 runs (116 to 117 atoms): 58 to 615 s each on 8 vCPUs (AMD EPYC 9755).", "single points in r²SCAN, then r²SCAN+rVV10, then PBEsol, with the search for lower states, in our DFT code, 9 runs (117 atoms): 107 to 198 s each on 8 vCPUs (AMD EPYC 9755).", "single points in HSE06, then DD-PBE0, with the search for lower states, in our DFT code, 9 runs (117 atoms): 16 to 31 s each on one H100.", "relaxations of the film with the guest taken out, in r²SCAN at the searches' cutoff, in our DFT code, 3 runs (116 atoms): 116 to 276 s each on 4 vCPUs (AMD EPYC 9755).", "searches for saddles and their ends with a learned potential, and not DFT, 2 runs (117 atoms): 292 to 343 s each on one shared H100.", "saddles from proposed paths, in r²SCAN at the searches' cutoff, in our DFT code (117 atoms): 59 s on one H100."]}